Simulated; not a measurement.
{"fragment": "SiH3N(CH3)2", "formula": "SiC2H9N", "covered_by": "Ru*, 16 in the cell, or 16.5 a nm²", "face": "CsCl-type RuSi(110)", "about": "Part of a network of reactions for the thermal atomic layer deposition of RuSi on itself. The slab was cut from the crystal at rev-vdW-DF2's lattice (a = 2.931 Å), and is 6.3 Å thick, with its lowest 50% of atoms held and Ru and Si outermost. In rev-vdW-DF2 it had the lowest surface energy of 8 endings of 5 low-index faces that aren't polar, each in its smallest cell, at chemical potentials midway between those of the film's equilibria with its two neighbouring solids. In rev-vdW-DF2's tests of this slab with Cl, CO and an adatom, a finer k-mesh than the energies' moved an energy of adsorption by up to 0.03 eV (1.5%), a wider cell (where the site was the same) by 0.02 eV (1.1%), and more held layers by 0.04 eV (2.2%), where the percentages are of those energies' mean size. The film is taken to be this form of the crystal, though it may grow in another, or be amorphous.", "method": "Plane-wave PAW DFT in our DFT code. rev-vdW-DF2 made the structures and vibrations, from starts that learned potentials proposed, and r²SCAN+rVV10, optB88-vdW and RPBE are single points on those structures. optB88-vdW is close kin to rev-vdW-DF2, so their agreement shows little. RPBE has no dispersion, so it binds large fragments too weakly, to the slab and to each other. A star marks what is adsorbed. Energies are electronic, with no zero-point energy unless they say so. PET-MAD ran with D3 dispersion. The slab is Ru32Si32, with its lowest 32 atoms held, in a cell of 0.97 nm² by 27.5 Å, with a dipole correction. Its k-mesh is 2×2 shifted for structures and 3×3 for energies, which are extrapolated from a Gaussian smearing of 0.2 eV. Each energy had a search for lower electronic states. rev-vdW-DF2's also tested for a magnet, and the other methods have spin only where it found one. But r²SCAN+rVV10, which favours magnets, was tried with spin on this layer in any case. In a bond or a structure the slab's atoms are marked (s) and the layer's (l), and z is from the slab's highest atom under the layer alone. Atoms count as bonded within 1.22 times the sum of their covalent radii plus 0.1 Å, and hollows of different stacking aren't told apart. The layer serves as the surface. Its atoms stay near their places in the lowest arrangement found in which all touch the slab, and none of the slab's moves by over about 1.8 Å. Each energy is taken against that layer alone. Whatever the equation names is added to the whole layer. Whether such a layer would form, or last at a process's temperature, isn't tested here.", "the_layer_alone_in_rev-vdW-DF2": {"copies_by_their_bonds": {"Ru to 2 Ru and 2 Si": 8, "Ru to 2 Ru": 8}, "contacts_of_bonding_length_between_copies": {"Ru–Ru": 44}}, "known_errors": ["Against 9 binding energies of H, O and small molecules on Ru, Rh and Ir, derived from measurements, the mean absolute error was 0.33 eV (29% of the mean size) in rev-vdW-DF2, 0.49 (43%) in r²SCAN+rVV10, 0.33 (29%) in optB88-vdW and 0.29 (25%) in RPBE. In rev-vdW-DF2, all of them were too strong. RPBE's error is mostly that of NH₃ and two alkanes, which it binds too weakly or not at all. In rev-vdW-DF2, 7 differences between them of over 0.2 eV (0.61 on average) were 25% off, and 100% had the right sign. So rev-vdW-DF2 missed our pass mark (0.2 eV and 25%, with differences under 50% off and 85% right in sign). Trends between faces are barely tested. No measured case had a halogen, a precursor or a large ligand, or was on Mo or a compound.", "That check is of clean faces. Among spectators only two values were checked, water's binding among O on Ru and CO's barrier to burning among O on Rh (with 0.44 of a layer, against the measured 0.5), and the mean absolute error was 0.18 eV (20% of the mean size) in rev-vdW-DF2, 0.33 (37%) in r²SCAN+rVV10, 0.18 (21%) in optB88-vdW and 0.27 (30%) in RPBE. These are too few for a pass.", "A lower arrangement may exist. A fragment that is no step's reactant has seldom had such a start.", "Of 161 random states and tops on covered faces, a search twice as long from another seed found one lower by over 0.1 eV for 29 (18%), by 1.12 eV at most, and only a higher one for 25. It found one for 1 of the 2 that had none.", "In 14 random cases with no spin in the narrower cells, VASP's r²SCAN+rVV10 gave the saddles' heights over their two ends within 0.008 eV of this program's on average (1.0% of their mean size), and 0.04 eV at worst."], "search": "The learned potential PET-MAD relaxed 112 starts, and then 64 changes to the lowest. The starts brought the free molecule down onto the layer, so a lower form may lie behind a barrier. Another learned potential relaxed the lowest again, with more starts. DFT relaxed 5 of the proposed structures.", "outcome": "No minimum was found in which it and the layer both stay whole. In rev-vdW-DF2 the lowest of the starts that broke gave SiHN(CH3)2* + 2 H*.", "run_times": ["a search for a fragment's layers with the learned potential PET-MAD (84 atoms): 1,444 s on 16 vCPUs (AMD EPYC).", "anneals by molecular dynamics, and relaxations with a learned potential, and not DFT (80 atoms): 125 s on one shared H100.", "relaxations with a learned potential, and not DFT, 2 runs (80 to 93 atoms): 1 to 46 s each on one shared H100.", "rev-vdW-DF2 relaxation of a slab in our DFT code, 9 runs (80 to 93 atoms): 184 to 1,630 s each on 16 vCPUs (AMD EPYC, Intel Xeon).", "rev-vdW-DF2 single point on a slab in our DFT code, with a search for lower electronic states, 3 runs (80 atoms): 50 to 293 s each on 16 vCPUs (AMD EPYC, Intel Xeon).", "a search for a fragment's poses with the learned potential PET-MAD (93 atoms): 1,064 s on 16 vCPUs (AMD EPYC).", "r²SCAN+rVV10 single point on a slab in our DFT code, with a search for lower electronic states, 2 runs (80 atoms): 472 to 2,840 s each on 16 vCPUs (AMD EPYC, Intel Xeon).", "optB88-vdW single point on a slab in our DFT code, with a search for lower electronic states (80 atoms): 60 s on 16 vCPUs (AMD EPYC).", "RPBE single point on a slab in our DFT code, with a search for lower electronic states (80 atoms): 41 s on 16 vCPUs (AMD EPYC)."]}